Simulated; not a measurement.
{"formula": "CaIr2SiAs", "space_group": "P4/nmm", "property": "electric field gradients and quadrupole couplings", "method": {"name": "r²SCAN", "program": "dft", "known_error": "These runs use's own PAW data, which differ from the ground state's."}, "notes": ["The gradients are for atoms at rest. Vzz is the tensor's principal value of largest size. A coupling is the size of eQVzz/h, for the isotope's tabulated quadrupole moment Q (Stone, IAEA, INDC(NDS)-0833, 2021). A site's number counts its element's sites in the structure's order.", "Spin–orbit coupling is left out, which can move the gradients at and beside Ir. In our tests it moved some heavy elements' by next to nothing, and Bi's in Bi₂Se₃ by over half."], "caution": "Some of these results are doubtful; see the notes after them.", "values": {"sites": {"Ca": {"Vzz_1e21_V_per_m2": 1.12, "asymmetry": 0.0, "isotope": "43Ca", "quadrupole_coupling_size_MHz": 1.1, "highest_NQR_line_MHz": 0.236}, "Ir1": {"Vzz_1e21_V_per_m2": 13.9, "asymmetry": 0.0, "Vzz_axis": "along c", "isotope": "191Ir", "quadrupole_coupling_size_MHz": 275, "highest_NQR_line_MHz": 137}, "Ir2": {"Vzz_1e21_V_per_m2": -16.1, "asymmetry": 0.0, "Vzz_axis": "along c (towards a neighbouring Si)", "isotope": "191Ir", "quadrupole_coupling_size_MHz": 317, "highest_NQR_line_MHz": 159}, "Si": {"Vzz_1e21_V_per_m2": -2.64, "asymmetry": 0.0}, "As": {"Vzz_1e21_V_per_m2": -7.81, "asymmetry": 0.0, "isotope": "75As", "quadrupole_coupling_size_MHz": 58.7, "highest_NQR_line_MHz": 29.3}}}, "structure": {"origin_choice": 2, "cell": {"a": 4.255, "c": 9.601}, "sites": [["Ca", "2c", 0.25, 0.25, 0.2537], ["Ir", "2a", 0.75, 0.25, 0], ["Ir", "2c", 0.25, 0.25, 0.6273], ["Si", "2c", 0.25, 0.25, 0.8745], ["As", "2b", 0.75, 0.25, 0.5]], "relaxed_in": "r²SCAN", "starting_structure": "a calculated one, made by putting other elements into a structure from the Materials Project or the Crystallography Open Database and relaxing it with the learned potential PET-OMat"}, "ground_state": {"method": "r²SCAN", "program": "dft", "energy_above_hull_meV_per_atom": 92, "magnetic_order": "none"}, "notes_on_the_results": {"notes": ["By Löwdin's projections in the DFT code, Ir1's d orbitals hold 8.15 electrons, and dxy + dx²−y² − (dxz + dyz)/2 − dz² is −0.33, with z along the axis of Vzz; Ir2's d orbitals hold 8.12 electrons, and dxy + dx²−y² − (dxz + dyz)/2 − dz² is −0.16, with z along the axis of Vzz. These counts move charge from anions to cations, so they compare only between sites with like neighbours, and to about 0.03 electron. A positive imbalance makes Vzz more positive, but uneven p orbitals, which aren't counted, often outweigh it.", "The gradient at Ir1 and Ir2 is less sure than the known error says.", "At Ca, Si and As, a coarser mesh of k-points may change the gradient by up to a quarter, or by 0.04 × 10²¹ V/m² where it is small."]}, "run_times": {"this_property": ["r²SCAN single point with electric field gradients (10 atoms, 2,352 k-points): 93 s on 4 vCPUs (Intel Xeon).", "r²SCAN single point with electric field gradients on a coarser k-mesh as a check (10 atoms, 1,152 k-points): 36 s on 4 vCPUs (Intel Xeon).", "r²SCAN single point (10 atoms, 512 k-points): 23 s on 4 vCPUs (AMD EPYC).", "Together these used 10 vCPU-minutes."]}}